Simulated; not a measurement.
{"formula": "Y2PdSn2", "space_group": "C2/m", "property": "band gap", "method": {"name": "HSE06, without phonons or spin–orbit coupling", "program": "dft", "known_error": "In our tests HSE06 closed several narrow gaps, of up to 0.3 eV, and an optical one of 0.75 eV. A zero can also be false where the real crystal has a lower symmetry."}, "caution": "The crystal's structure or ground state is in some doubt; see the notes after the results.", "structure": {"cell": {"a": 11.028, "b": 4.553, "c": 10.869, "beta": 116.68}, "sites": [["Y", "4i", 0.0075, 0, 0.3309], ["Y", "4i", 0.1819, 0, 0.1093], ["Pd", "4i", 0.2806, 0, 0.6591], ["Sn", "4i", 0.351, 0, 0.4366], ["Sn", "4i", 0.4708, 0, 0.1195]], "relaxed_in": "r²SCAN", "starting_structure": "a calculated one from the Alexandria database"}, "values": {"band_gap_eV": 0.0}, "ground_state": {"method": "r²SCAN", "program": "dft", "energy_above_hull_meV_per_atom": 21, "band_gap_eV": 0.0, "band_gap_with_spin_orbit_eV": 0.0, "magnetic_order": "ferromagnetic"}, "notes_on_the_results": {"notes": ["Neither spin has a gap at the Fermi level in HSE06.", "The remaining notes are on the crystal's structure and ground state.", "DFT often gives a metal weak moments that the real one lacks, so this one's may not be real."]}, "run_times": {"this_property": ["HSE06 single point with band energies (10 atoms, 64 k-points, bands at 10 k-points, spin-polarised): 70 s on 16 vCPUs (AMD EPYC)."]}}